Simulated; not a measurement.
{"formula": "Gd4CoCl5", "space_group": "C2/m", "property": "relaxed structure and formation energy", "method": {"name": "r²SCAN+rVV10", "program": "dft", "known_error": "On compounds with a large volume per atom in our tests, it missed measured formation enthalpies by 0.06 eV per atom and volumes by 1.7% on average. Its competing phases and elements may have used any of our builds. Put on one zero, their energies agreed within 0.13 meV per atom in nine of ten, but about one magnetic run in fifty ended in another state."}, "notes": ["The hull is built from a list of measured and predicted phases of these elements, in the same method. Most of those were relaxed by a learned potential and then loosely by DFT, which in a few left the potential's cell as it was.", "In our tests the cohesive energies of 22 transition metals missed by 0.4 eV per atom on average, and a compound carries its elements' errors in proportion.", "A label such as Gd1 counts that element's sites, in the structure's order.", "Our list of phases has no other structure of this formula, so none was compared.", "Its gap is called direct or indirect in the zone of the magnetic cell, which is twice as large as the crystal's primitive cell and folds its bands.", "Without a U, the gap in r²SCAN+rVV10 of a compound with moments on an open d shell can be several times too narrow.", "r²SCAN+rVV10 can choose the wrong magnetic order, or give one to a crystal that really has none."], "caution": "Some of these results are doubtful; see the notes after them.", "structure": {"cell": {"a": 17.311, "b": 3.932, "c": 8.164, "beta": 106.6}, "sites": [["Gd", "4i", 0.1506, 0, 0.0866], ["Gd", "4i", 0.4955, 0, 0.7664], ["Co", "2a", 0, 0, 0], ["Cl", "2c", 0, 0, 0.5], ["Cl", "4i", 0.3249, 0, 0.6632], ["Cl", "4i", 0.3293, 0, 0.1508]], "relaxed_in": "r²SCAN+rVV10", "before_relaxation": {"source": "a guess, made by putting other elements into a known structure and scaling its cell", "space_group": "C2/m", "cell": {"a": 17.104, "b": 4.264, "c": 8.372, "beta": 108.23}, "sites": [["Gd", "4i", 0.1441, 0, 0.0795], ["Gd", "4i", 0.4928, 0, 0.7591], ["Co", "2a", 0, 0, 0], ["Cl", "2c", 0, 0, 0.5], ["Cl", "4i", 0.3243, 0, 0.6831], ["Cl", "4i", 0.3337, 0, 0.1377]]}}, "values": {"formation_energy_eV_per_atom": -1.866, "energy_above_hull_meV_per_atom": 0, "cohesive_energy_eV_per_atom": 4.74, "band_gap_eV": 0.2, "gap_is_direct": true, "least_direct_gap_eV": 0.2, "density_g_per_cm3": 5.39, "volume_Å3_per_atom": 26.63, "magnetic_order": "antiferromagnetic", "kind_of_order_is_decided_in_this_method": true, "net_moment_μB_per_formula_unit": 0.0, "dimensions_of_bonding": 3, "is_polar": false, "nearest_neighbours_Å": {"Gd–Co": 2.5, "Gd–Cl": 2.78}, "neighbours": {"Gd1": "1 Co at 2.50 Å and 5 Cl (2 at 2.78, 2 at 2.85 and 1 at 2.99 Å)", "Gd2": "2 Co at 2.72 Å and 4 Cl (1 at 2.83, 1 at 2.91 and 2 at 2.95 Å)", "Co": "6 Gd (2 at 2.50 and 4 at 2.72 Å) [octahedron]", "Cl1": "4 Gd at 2.95 Å", "Cl2": "3 Gd (2 at 2.78 and 1 at 2.83 Å)", "Cl3": "4 Gd (2 at 2.85, 1 at 2.91 and 1 at 2.99 Å)"}, "shortest_distances_of_other_pairs_Å": {"Gd–Gd": 3.67, "Co–Co": 3.93}, "lowest_mixture_of_other_formulas": [{"formula": "Gd6CoCl10", "space_group": "P-1", "share_of_atoms": 0.756, "formation_energy_eV_per_atom": -2.166, "structure_is_from": "the Materials Project"}, {"formula": "GdCoCl", "space_group": "P-3m1", "share_of_atoms": 0.167, "formation_energy_eV_per_atom": -1.3, "structure_is_from": "Alexandria"}, {"formula": "Gd", "share_of_atoms": 0.078}], "energy_above_that_mixture_meV_per_atom": -12}, "notes_on_the_results": {"notes": ["DFT reaches this structure both by itself and after a learned potential has taken the relaxation's first steps. No distortion of lower symmetry was looked for, except any that an order of spins or orbitals brings, so the crystal may be unstable against one.", "Through its 5 Cl, Gd1 shares edges with 4 Gd, and corners with 5 Gd (Gd–Cl–Gd 81 to 177°). Through its 4 Cl, Gd2 shares an edge with 1 Gd, and corners with 9 Gd (Gd–Cl–Gd 81 to 180°). That count leaves out Co.", "The formation energy is relative to ferromagnetic hcp Gd, ferromagnetic fcc Co (lower in r²SCAN+rVV10 than its usual form) and Cl₂ molecules.", "In its magnetic order, a distortion strains the crystal by up to 1.0% and shifts atoms by up to 0.09 Å, which is averaged out in the structure that is given."]}, "run_times": {"relaxation_and_ground_state": ["The learned potential PET-OMat, first guess at the structure, which DFT may not use (10 atoms): 9 s on 4 vCPUs (Intel Xeon).", "r²SCAN+rVV10 single point, 2 runs (10 atoms, 36 k-points, spin-polarised): 1.9 to 2.0 min each on 4 vCPUs (Intel Xeon).", "r²SCAN+rVV10 single point, 8 runs (spin-polarised, light settings): from 42 s (10 atoms, 108 k-points) to 3.1 min (20 atoms, 54 k-points) on 16 vCPUs (Intel Xeon), summing to 11 min.", "r²SCAN+rVV10 relaxation, 6 runs (spin-polarised): from 16 s (10 atoms, 60 k-points, 2 steps) to 57 s (20 atoms, 36 k-points, 7 steps) on 16 vCPUs (Intel Xeon), summing to 3.6 min.", "r²SCAN+rVV10 single point, 39 runs (spin-polarised): from 10 s (10 atoms, 120 k-points, light settings) to 94 s (20 atoms, 96 k-points) on 16 vCPUs, summing to 18 min.", "r²SCAN+rVV10 single point with band energies, 2 runs (20 atoms, 96 k-points, spin-polarised): 2.3 min (bands at 179 k-points) and 2.4 min (bands at 52 k-points) on 16 vCPUs (Intel Xeon).", "Together these used 10 vCPU-hours."]}}